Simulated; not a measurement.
{"formula": "CsBeVTe3", "space_group": "P2_1/m", "property": "relaxed structure and formation energy", "method": {"name": "r²SCAN+rVV10", "program": "dft"}, "notes": ["A learned potential took the relaxation's first steps, and DFT finished it. No distortion of lower symmetry was looked for, except any that an order of spins or orbitals brings, so the crystal may be unstable against one.", "The values with spin–orbit coupling rest on a further run, with no atom moved and the spins started along c. All the others leave it out.", "The hull is built from a list of measured and predicted phases of these elements, in the same method. Most of those were relaxed by a learned potential and then loosely by DFT, which in a few left the potential's cell as it was.", "In our tests the cohesive energies of 22 transition metals missed by 0.4 eV per atom on average, and a compound carries its elements' errors in proportion.", "A label such as Te1 counts that element's sites, in the structure's order.", "The formation energy is relative to bcc Cs, hcp Be, bcc V and trigonal Te.", "Our list of phases has no other structure of this formula, so none was compared.", "Without a U, the gap in r²SCAN+rVV10 of a compound with moments on an open d shell can be several times too narrow.", "With spin–orbit coupling a gap in r²SCAN+rVV10 is usually too narrow, so it needn't be nearer the real one than the gap without.", "r²SCAN+rVV10 can choose the wrong magnetic order, or give one to a crystal that really has none."], "caution": "Some of these results are doubtful; see the notes after them.", "values": {"formation_energy_eV_per_atom": -0.724, "energy_above_hull_meV_per_atom": 17, "cohesive_energy_eV_per_atom": 3.58, "band_gap_eV": 0.39, "gap_is_direct": false, "least_direct_gap_eV": 0.62, "density_g_per_cm3": 5.1, "volume_Å3_per_atom": 31.21, "magnetic_order": "ferromagnetic", "kind_of_order_is_decided_in_this_method": false, "net_moment_μB_per_formula_unit": 2.0, "formation_energy_with_spin_orbit_eV_per_atom": -0.717, "band_gap_with_spin_orbit_eV": 0.19, "dimensions_of_bonding": 3, "is_polar": false, "nearest_neighbours_Å": {"Be–Te": 2.41, "V–Te": 2.65, "Cs–Te": 3.79}, "neighbours": {"Cs": "7 Te (2 at 3.79, 1 at 3.80 and 4 at 3.81 Å)", "Be": "4 Te (1 at 2.41, 2 at 2.50 and 1 at 2.51 Å) [BeTe₄ tetrahedron, angles 105 to 112°]", "V": "6 Te at 2.65 to 2.99 Å [VTe₆ octahedron, uneven bonds, angles 83 to 100°]", "Te1": "1 Be at 2.41 Å, 2 V at 2.82 Å and 3 Cs (1 at 3.80 and 2 at 3.81 Å)", "Te2": "3 V (1 at 2.65 and 2 at 2.77 Å) and 2 Cs at 3.79 Å", "Te3": "3 Be (2 at 2.50 and 1 at 2.51 Å), 1 V at 2.99 Å and 2 Cs at 3.81 Å"}, "shortest_distances_of_other_pairs_Å": {"Be–Be": 2.79, "V–V": 3.49, "Be–V": 3.61}, "lowest_mixture_of_other_formulas": [{"formula": "Cs2Be3Te4", "space_group": "Ibam", "share_of_atoms": 0.5, "formation_energy_eV_per_atom": -0.77, "structure_is_by_analogy": true}, {"formula": "CsV5Te8", "space_group": "C2/m", "share_of_atoms": 0.389, "formation_energy_eV_per_atom": -0.667, "structure_is_by_analogy": true}, {"formula": "Cs3VTe4", "space_group": "Pnma", "share_of_atoms": 0.074, "formation_energy_eV_per_atom": -0.994, "structure_is_from": "Alexandria"}, {"formula": "VTe", "space_group": "P6_3/mmc", "share_of_atoms": 0.037, "formation_energy_eV_per_atom": -0.633, "structure_is_from": "the Materials Project"}], "energy_above_that_mixture_meV_per_atom": 17}, "structure": {"cell": {"a": 10.024, "b": 4.053, "c": 10.317, "beta": 116.68}, "sites": [["Cs", "2e", 0.2025, 0.25, 0.2416], ["Be", "2e", 0.0788, 0.25, 0.5971], ["V", "2e", 0.6428, 0.25, 0.1219], ["Te", "2e", 0.1509, 0.25, 0.8535], ["Te", "2e", 0.5217, 0.25, 0.835], ["Te", "2e", 0.8007, 0.25, 0.4467]], "relaxed_in": "r²SCAN+rVV10", "before_relaxation": {"source": "a calculated one from the Alexandria database", "space_group": "P2_1/m", "cell": {"a": 10.148, "b": 4.085, "c": 10.452, "beta": 117.28}, "sites": [["Cs", "2e", 0.201, 0.25, 0.2386], ["Be", "2e", 0.0772, 0.25, 0.5923], ["V", "2e", 0.6419, 0.25, 0.1233], ["Te", "2e", 0.1537, 0.25, 0.8487], ["Te", "2e", 0.5217, 0.25, 0.8373], ["Te", "2e", 0.8002, 0.25, 0.4458]]}}, "notes_on_the_results": {"notes": ["Through its 4 Te, Be shares edges with 2 Be and 2 V, and corners with 2 Be (Be–Te–Be 108°) and 1 V. Through its 6 Te, V shares edges with 2 Be and 4 V, and a corner with 1 Be. That count leaves out Cs.", "The magnetic order is undecided, since the lowest states are too close to rank with confidence.", "The band gap runs from the top of the valence bands at Γ in the minority spin to the bottom of the conduction bands at the zone-boundary point k = (0.5, 0, 0) in the other. The least direct gap within one spin lies at the zone-boundary point k = (0.5, 0, 0). Here k is in the reciprocal axes of the conventional cell."], "on_the_method": {"known_error": "On compounds with a large volume per atom in our tests, it missed measured formation enthalpies by 0.06 eV per atom and volumes by 1.7% on average. Its competing phases and elements may have used any of our builds. Put on one zero, their energies agreed within 0.13 meV per atom in nine of ten, but about one magnetic run in fifty ended in another state."}}, "run_times": {"relaxation_and_ground_state": ["The learned potential PET-OMat, first guess at the structure, which DFT may not use (12 atoms): 7 s on 4 vCPUs (AMD EPYC).", "r²SCAN+rVV10 single point, 6 runs (12 atoms): from 11 s (36 k-points, light settings) to 45 s (36 k-points, spin-polarised, light settings) on 4 vCPUs (Intel Xeon), summing to 2.4 min.", "r²SCAN+rVV10 single point, 16 runs (spin-polarised): from 9 s (12 atoms, 40 k-points, light settings) to 1.8 min (48 atoms, 16 k-points, light settings) on 16 vCPUs (Intel Xeon), summing to 6.7 min.", "r²SCAN+rVV10 relaxation (12 atoms, 63 k-points, spin-polarised, 6 steps): 31 s on 16 vCPUs (Intel Xeon).", "r²SCAN+rVV10 single point with band energies, 3 runs (12 atoms, spin-polarised): from 16 s (36 k-points, bands at 19 k-points) to 36 s (120 k-points, bands at 120 k-points) on 16 vCPUs (Intel Xeon), summing to 81 s.", "r²SCAN+rVV10+SOC single point with band energies, 2 runs (12 atoms, 36 k-points): 40 s (bands at 19 k-points) and 57 s (with a search for the band edges over many further k-points) on 16 vCPUs (Intel Xeon).", "Together these used 2.9 vCPU-hours."]}}